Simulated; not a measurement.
{"formula": "Y3PS6", "space_group": "Cmc2_1", "property": "orbital make-up of the electronic states", "method": {"name": "r²SCAN, with Löwdin's projections of the states", "program": "our DFT code", "known_error": "In our tests on 61 crystals, our DFT code and VASP agreed within 0.05 eV on a centre and 1 point on a share nine times in ten, but another choice of orbitals often changes a share by 10 to 60% of itself, and typically moves a centre by 0.1 eV, or by 0.3 for an early metal's d and 0.7 for a metal's p."}, "notes": ["Our DFT code projects the states on free atoms' orbitals, made orthogonal by Löwdin's method, and our own script averages over energy, so counts and shares are approximate.", "A shell's centre is the mean energy of the middle 80% of its filled states, over all its element's atoms, and its marks are the means around their 10% and 90% points. Its count includes its share of the bonds, so a formally empty shell has one too.", "Energies are from the valence-band top, and states are counted down to −17 eV. A shell may have gaps between its marks, so its centre is a mean and needn't be a level. Weight in a distant band can pull a mark far out, and the centre too.", "The shares of the highest filled and the lowest empty state are means over any states that are degenerate with them. Those within 0.3 eV can differ, since a flatter band nearby can outweigh that state.", "The rest of the states lies in shells that aren't named, such as most elements' outer s, or in no orbital, as between the atoms. Most metals' empty p shells aren't projected on, so their neighbours' counts and shares take in part of that weight.", "The d shell of Y is wide enough to take in part of the neighbours' states, so its weight in the filled states can be too high.", "The remaining notes are on the crystal's structure and ground state.", "The gap in r²SCAN is typically 20 to 30% too narrow, by our tests."], "structure": {"cell": {"a": 10.491, "b": 12.96, "c": 7.002}, "sites": [["Y", "4a", 0, 0.1009, 0], ["Y", "8b", 0.1876, 0.3972, 0.0666], ["P", "4a", 0, 0.3196, 0.6537], ["S", "4a", 0, 0.2792, 0.2023], ["S", "4a", 0, 0.4684, 0.8038], ["S", "8b", 0.1589, 0.2426, 0.7804], ["S", "8b", 0.1636, 0.0222, 0.2827]], "relaxed_in": "r²SCAN", "starting_structure": "a calculated one from the Alexandria database"}, "values": {"filled_shells": {"Y 4d": {"electrons_per_atom": 1.7, "centre_eV": null, "lower_mark_eV": null, "upper_mark_eV": -1.2}, "P 3p": {"electrons_per_atom": 2.8, "centre_eV": null, "lower_mark_eV": null, "upper_mark_eV": -1.1}, "S 3p": {"electrons_per_atom": 4.7, "centre_eV": -2.62, "lower_mark_eV": -5.0, "upper_mark_eV": -0.9}}, "shares_within_0.3_eV_of_the_valence_band_top_percent": {"S 3p": 67, "P 3p": 10, "Y 4d": 8, "the rest": 14}, "shares_within_0.3_eV_of_the_conduction_band_bottom_percent": {"Y 4d": 47, "P 3p": 19, "S 3p": 17, "the rest": 16}, "shares_of_the_highest_filled_state_percent": {"S 3p": 69, "P 3p": 12, "Y 4d": 6, "the rest": 13}, "shares_of_the_lowest_empty_state_percent": {"Y 4d": 32, "P 3p": 25, "S 3p": 20, "the rest": 22}}, "ground_state": {"method": "r²SCAN", "program": "our DFT code", "energy_above_hull_meV_per_atom": 108, "magnetic_order": "none"}, "notes_on_the_results": {"notes": ["Part of Y 4d lies far down, among the s bands, which pull its lower mark down to −12.0 eV, and can pull its centre too, which comes out at −3.73 eV, so neither is given as a value.", "Part of P 3p lies far down, among the s bands, which pull its lower mark down to −13.3 eV, and can pull its centre too, which comes out at −5.39 eV, so neither is given as a value."]}, "run_times": {"this_property": ["Our DFT code, r²SCAN single point with density of states (20 atoms, 36 k-points, 392-point k-mesh for the density of states): 50 s on 16 vCPUs (AMD EPYC)."]}}